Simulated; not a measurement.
{"material": "amorphous Si₃₉Ca₃₇B₂₄ oxide", "nominal_atomic_percent": {"B": 9.56, "Ca": 14.74, "O": 60.16, "Si": 15.54}, "how_its_cells_were_made": "The learned potential PET-MAD-S 1.6 cooled 6 melts of about 103 atoms (starting temperature 3700 to 4100 K) at 100 to 110 K/ps, with its pressure corrected to DFT's, to 45% of their starting temperature, and then to 300 K in a few ps. VASP, in r²SCAN+rVV10 without spin, then relaxed each glass's atoms and volume at 0 K. Springs kept the hot anions from pairing. So fast a quench leaves more disorder than a real glass has, and the composition may really crystallise or unmix.", "caution": "Some of these results are doubtful; see the notes after them.", "cell": "Number 2 of 6. One cell's values scatter about the glass's.", "atoms_in_the_cell": {"B": 10, "Ca": 15, "O": 62, "Si": 16}, "structure": {"method": "A learned potential's quench, last relaxed in r²SCAN+rVV10 by our DFT code.", "cubic_cell_side_angstrom": 10.954, "positions_angstrom": {"B": [[3.81, 3.01, 4.56], [8.48, 0.07, 9.85], [8.13, 6.74, 6.13], [10.65, 6.57, 3.44], [5.37, 2.56, 6.49], [7.58, 3.27, 3.98], [1.45, 2.27, 4.29], [10.04, 7.74, 10.34], [10.7, 2.25, 6.13], [6.12, 8.89, 6.61]], "Ca": [[6.56, 9.95, 1.24], [0.06, 8.81, 5.56], [7.18, 7.18, 9.29], [8.2, 0.19, 4.2], [4.93, 5.22, 2.53], [0.86, 3.23, 1.54], [1.75, 6.94, 1.29], [8.54, 3.77, 7.32], [1.23, 4.33, 8.4], [5.44, 10.48, 8.87], [5.43, 1.95, 2.12], [1.65, 8.95, 8.96], [5.3, 5.64, 6.1], [2.3, 0.68, 6.66], [6.12, 3.3, 9.6]], "O": [[10.7, 3.64, 6.18], [4.38, 0.03, 1.24], [0.93, 10.0, 3.96], [7.87, 6.59, 2.42], [2.65, 2.5, 0.07], [7.49, 5.83, 6.89], [9.33, 10.34, 5.95], [1.53, 5.43, 5.67], [1.18, 6.85, 3.59], [2.68, 2.41, 5.08], [8.67, 5.07, 0.36], [2.46, 7.99, 5.53], [0.04, 3.97, 10.4], [10.49, 6.1, 2.03], [2.12, 2.13, 8.39], [10.13, 5.32, 8.09], [6.63, 8.66, 7.8], [3.21, 4.65, 9.75], [9.95, 1.68, 7.11], [1.57, 10.63, 1.41], [0.48, 10.43, 7.5], [9.47, 7.69, 9.07], [5.65, 8.61, 10.53], [6.81, 3.84, 3.16], [8.94, 10.79, 8.58], [0.38, 7.81, 10.6], [4.91, 1.21, 6.49], [3.55, 5.64, 7.42], [7.17, 0.01, 10.16], [9.32, 7.32, 6.5], [5.63, 5.56, 9.16], [4.79, 3.38, 5.52], [5.07, 8.08, 6.09], [9.02, 7.64, 0.36], [3.58, 7.22, 9.57], [3.77, 6.06, 4.3], [2.49, 4.78, 1.34], [2.67, 0.08, 10.07], [6.29, 3.05, 7.31], [10.2, 0.52, 2.43], [4.94, 3.76, 0.65], [7.61, 9.16, 3.14], [0.7, 7.51, 7.56], [4.32, 6.85, 1.18], [9.85, 7.77, 3.68], [0.89, 3.56, 3.87], [1.58, 1.51, 3.09], [9.52, 2.67, 1.04], [8.41, 3.21, 9.55], [3.03, 8.87, 0.34], [7.68, 0.94, 1.91], [5.89, 0.81, 4.01], [3.39, 9.61, 7.51], [6.36, 10.09, 5.94], [0.53, 1.58, 5.26], [4.6, 1.65, 9.37], [8.31, 2.66, 4.81], [9.42, 0.29, 10.86], [10.19, 5.53, 4.35], [4.01, 3.23, 3.28], [7.53, 7.15, 4.94], [3.87, 10.22, 5.09]], "Si": [[3.39, 3.98, 0.29], [9.15, 1.09, 1.3], [0.34, 4.58, 4.98], [4.06, 5.79, 8.9], [2.34, 6.54, 4.76], [2.98, 10.48, 0.66], [3.02, 1.65, 9.63], [9.92, 0.0, 7.31], [9.43, 3.72, 10.66], [10.23, 6.88, 7.82], [0.83, 0.08, 2.81], [4.29, 7.85, 10.92], [9.03, 6.3, 1.32], [3.66, 8.91, 6.09], [5.25, 0.14, 5.27], [8.2, 7.76, 3.56]]}}, "density": {"method": "The volume that VASP's r²SCAN+rVV10 gave after the learned potential's quench.", "known_error": "It was 4% from the measured density (root mean square) in 45 oxide glasses and dense films.", "g_per_cm3": 2.72}, "thermal_conductivity": {"method": "Calculated by the harmonic theory of Allen and Feldman, in r²SCAN+rVV10 without spin, by our plane-wave PAW DFT code. That relaxed the cell's atoms again at its volume, to 0.003 eV/Å, and found its force constants by perturbation theory, at 500 eV and Γ. They were interpolated to 4×4×4 wavevectors, with the long-ranged forces of the Born charges. A mode's diffusivity sums its couplings to the others by the heat flux, and we gave that sum's delta function a Gaussian's standard deviation of 1.3 meV, which is four spacings of the lower half of the modes. The modes have Bose–Einstein statistics, and the structure is frozen at every temperature. Anharmonicity, the long free paths of sound waves, any electrons' heat and a film's interfaces are left out.", "known_error": "It usually reads low, and it failed its check on films. For about 55 bulk oxide glasses at room temperature, it gave a median 0.8 of the measured value, and 0.65 to 1.1 for eight in ten. About a quarter of those were measured as diffusivities, which we multiplied by our own heat capacities. For 19 oxide and nitride films the median was 0.8 too, but that range was 0.5 to 1.6, and it predicted the changes between one laboratory's films no better than assuming none. In–Zn and In–Ga–Zn oxides read 0.45 to 0.75, and no oxide of Hf or Zr could be checked. Other temperatures are nearly unchecked, and the cold values can be much lower still, as Si₃N₄'s was at 100 K.", "at_300_k_w_per_m_k": 0.774, "along_x_y_and_z_at_300_k_w_per_m_k": [0.666, 0.859, 0.796], "by_temperature_w_per_m_k": {"100 K": 0.437, "150 K": 0.581, "200 K": 0.67, "250 K": 0.73, "300 K": 0.774, "400 K": 0.832, "500 K": 0.869, "600 K": 0.892}}, "dielectric_response": {"method": "Perturbation theory in r²SCAN+rVV10 by our DFT code, on a shifted 2×2×2 mesh, with the ions' part from the harmonic modes at Γ. One soft mode can dominate that part in a cell.", "known_error": "These weren't themselves checked against measurements. In 356 oxide cells both constants were a median 2% above those of a method in VASP, whose static constant erred by about 25% against measured oxides. That one was 1.6 to 1.8 times too high for five of nine films with much La or Zr, and only 0.4 to 0.6 of the four highest measured constants, those of Nb₂O₅, SrTa₂O₆, LaLuO₃ and a bismuth borate.", "electronic_dielectric_constant": 2.62, "static_dielectric_constant": 7.46, "mean_born_charges_e": {"B": 2.13, "Ca": 2.39, "O": -1.72, "Si": 3.08}}, "notes_on_the_results": {"caution": ["In this cell, as last relaxed in r²SCAN+rVV10 by our DFT code, boron has only two neighbours within 2 Å at 1 of 10 sites. The learned potential's fast quench often leaves such atoms, which a real glass needn't have. In r²SCAN+rVV10, cells with them typically have a harmonic mode at 1,800 to 2,100 cm⁻¹, which cells without them lack."]}, "run_times": ["r²SCAN+rVV10 relaxation, perturbation theory with a field and Allen–Feldman sums in our DFT code (103 atoms): 469 s on 16 vCPUs (AMD EPYC)."]}